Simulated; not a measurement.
{"formula": "Ni3TeO6", "space_group": "R3", "property": "each d shell's own U and V, and the gap and moments with them", "method": {"name": "linear response for U and V in r²SCAN, starting from the crystal as relaxed in r²SCAN+U (U = 2.4 eV on Ni)", "program": "dft", "settings": {"element": "Ni"}, "run_in": "r²SCAN+U+V", "as_run": ["The DFT code calculated U and V by linear response in r²SCAN, from small finite shifts of the levels, in the ground state's magnetic order and with no atom moved, and repeated that until they were self-consistent."], "by_quantity": ["band gap, spin moment of Ni: r²SCAN with its own U and V"], "in_general": "U, the repulsion within a d shell, and V, that with the ligands' p shells, come from their occupations' response to shifted levels, self-consistently in r²SCAN, on the ground state's structure and magnetic order. A U belongs to its functional and orbitals, here the 2+ ions'. Gaps missed measured ones by 0.4 eV on average in chlorides, bromides and chalcogenides, and 1 in oxides. MnF₂'s is over 3 eV too narrow. The DFT code calculates the states, their responses and each U and V. Our own scripts take means, gaps and orbitals' shares from its outputs, and the middle of any V that it gives only as a range.", "caveats": ["U and V are calculated, but the orbitals on which they act were chosen here partly for giving gaps nearer to some measured ones, perhaps including this crystal's."]}, "notes": ["The DFT code calculated U and V by linear response in r²SCAN, from small finite shifts of the levels, in the ground state's magnetic order and with no atom moved, and repeated that until they were self-consistent."], "values": {"mean_U_by_linear_response_in_r²SCAN_in_eV": 6.99, "mean_V_to_the_ligands_by_linear_response_in_r²SCAN_in_eV": 0.86, "band_gap_by_r²SCAN+U+V_in_eV": 2.8, "band_gap_by_r²SCAN+U_with_its_own_U_and_no_V_in_eV": 2.8, "largest_moment_of_an_atom_by_r²SCAN+U+V_in_μB": 1.76}, "structure": {"cell": {"a": 5.117, "c": 13.805}, "sites": [["Ni", "3a", 0, 0, 0], ["Ni", "3a", 0, 0, 0.2026], ["Ni", "3a", 0, 0, 0.4933], ["Te", "3a", 0, 0, 0.694], ["O", "9b", 0.0309, 0.6916, 0.7641], ["O", "9b", 0.0406, 0.3706, 0.2694]], "relaxed_in": "r²SCAN+U (U = 2.4 eV on Ni)", "starting_structure": "a measured one from the Crystallography Open Database"}, "notes_on_the_results": {"notes": ["U: Ni1 6.80, Ni2 7.33 and Ni3 6.83 eV. V: Ni–O 0.87 to 1.18 eV at 2.02 Å and 0.82 eV at 2.17 Å, with 0.63 to 0.98 eV at lengths between.", "Raising the d levels of one Ni atom drives electrons out of its shell at 0.0435 per eV with the potential held, and at 0.0339 once the other electrons have responded, on average over the Ni atoms. U is roughly the difference of those two rates' reciprocals.", "Occupations of the natural d orbitals, out of 1: Ni1, 8.17 electrons, majority 1.00 × 5 and minority 0.99 × 3, 0.10 × 2; Ni2, 8.14 electrons, majority 1.00 × 5 and minority 1.00 × 3, 0.09 × 2; Ni3, 8.16 electrons, majority 1.00 × 5 and minority 0.99 × 3, 0.10 × 2.", "Band gap: U and V give 2.80 eV, the same U alone gives 2.80 eV, and plain r²SCAN gives 1.82 eV.", "Moments within atomic spheres, with U and V, with the same U alone and with neither, in turn: Ni1 1.74, 1.76 and 1.62; Ni2 1.76, 1.78 and 1.64; Ni3 1.75, 1.77 and 1.63 μB.", "Within 0.3 eV of the k-mesh's band edges, the valence band is 84% O p and 14% Ni d, and the conduction band 26% O p and 73% other orbitals. Here d is counted on the 2+ ions' orbitals, and the other orbitals are all the rest, such as s bands and the other cations' empty shells. So large a U sinks the filled d levels too far: the top came out mostly O p even in oxides whose real top is a 3d shell's, such as LiCoO₂, so this can't show whether the real top is d or p."]}, "run_times": {"this_calculation": ["r²SCAN+U+V self-consistent Hubbard parameters by finite-difference linear response in the cell and a supercell, with ground states and bands (160 atoms, 4 k-points, spin-polarised): 1.9 h on 60 vCPUs (AMD EPYC)."]}}